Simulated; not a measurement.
{"material": "LaPt₅ on GaSb(110)", "family": "metallic compounds on III–V and II–VI semiconductors", "design": {"semiconductor": "GaSb", "face": "(110)", "contact": "LaPt5"}, "name": "LaPt₅ on GaSb(110)", "semiconductor": "GaSb", "semiconductor_face": "(110)", "contact": "LaPt5", "contact_structure": "relaxed from COD 1523073", "contact_space_group": "P6/mmm", "spin": "none, so any magnetic order is left out", "terminating_element": null, "segregated_element": null, "method": "Periodic cells of alternating semiconductor and contact, each with two interfaces and its own orientation of the contact, which takes the strain. The learned potential PET-MAD chose each cell's endings and arrangement. Our DFT code then relaxed all but the semiconductor's middle in r²SCAN (PAW, 480 eV). A barrier joins r²SCAN's Fermi level to the bulk's HSE06 band edges through the electrostatic potential in that middle, with spin–orbit coupling in the valence edge. It and the interface energy are means of the cell's two interfaces. The interface energy is against the bulk semiconductor and the strained contact, whose strain energy is the learned potential's, at the chemical potentials given, which are in the middle of any range that is left free, and against the pure element for any added atoms. That with no reservoir has each cell at the potentials that favour it least, of those that the two crystals allow. A relaxation has settled once its forces are under 0.12 eV/Å and the next step promises under 0.03 eV, or once they are under 0.35 eV/Å and two steps have gained under 0.03 eV.", "check_against_measurements": {"summary": "This method failed its comparison with measurements on such contacts. Against 47 published barriers of cleanly laid contacts on III–V crystals, nearly all pure metals and two on an antimony-covered face, it was 0.30 eV off (root mean square), and 0.19 eV too low on average. The difference between two contacts on one crystal was 0.22 eV off, which is worse than the 0.17 eV of predicting none, though the difference between two semiconductors under one metal did beat that. These compounds, the ordered alloys and interface energies are unchecked. So these values are this method's, and aren't known to be a real contact's.", "properties": {}}, "notes": ["every interface is clean and at 0 K; the search lets the outer 3 to 4 Å of each crystal mix, which for a reactive metal can take up most or all of the contact, as that may be only 11 Å thick", "the search is short and can miss the lowest arrangement, and the barriers have no image lowering or band bending", "the k-mesh is shifted to leave out the zone's centre, so states at a band's very edge aren't sampled; a negative barrier means that the Fermi level lies in the band, and its size is rough", "VASP supplied the band edges' small steps from the k-mesh to the true extrema, and the spin–orbit shift"], "caution": "Some of these results are doubtful; see the notes after them.", "electron_barrier_eV": 0.44, "hole_barrier_eV": 0.1, "hse06_band_gap_eV": 0.54, "interface_energy_J_per_m2": 0.09, "interface_energy_with_no_reservoir_J_per_m2": 0.33, "values_are": "means over the cells", "cells_without_a_result": 0, "barrier_standard_error_eV": 0.1, "barrier_standard_error_is": "from the 0.14 eV by which such a contact's cells usually scatter", "chemical_potentials_against_the_elements_eV": {"Ga": -0.23, "Sb": -0.23, "La": -2.51, "Pt": -0.5}, "cells": [{"contact_face": "(20-21)", "contact_strains_percent": [3.9, -5.4], "area_angstrom2": 106.4, "formula": "Ga49La14Pt61Sb48", "electron_barrier_eV": 0.4, "hole_barrier_eV": 0.14, "interface_energy_J_per_m2": 0.07, "rough_electron_barriers_at_the_semiconductors_upper_and_lower_faces_from_the_field_in_its_middle_eV": [0.46, 0.34], "depth_of_the_deepest_atom_whose_bonding_differs_from_the_bulks_angstrom": 4.3, "k_mesh": [4, 4, 1], "largest_force_eV_per_angstrom": 0.055, "relaxation_settled": true, "thickest_mixed_layer_angstrom": 4.5, "contact_atoms": 75, "contact_atoms_over_3.6_angstrom_from_the_semiconductors": 29, "structure_from_the_learned_potential": {"lattice_angstrom": [[8.672, 6.132, 0.0], [-8.672, 6.132, 0.0], [-1.887, 3.315, 38.483]], "species": ["Pt", "Pt", "Pt", "Pt", "Pt", "Pt", "Pt", "Pt", "La", "La", "Pt", "Pt", "Ga", "Ga", "Pt", "Pt", "Pt", "Pt", "Ga", "Pt", "La", "La", "Sb", "Pt", "Pt", "Ga", "Sb", "Pt", "Ga", "Sb", "Sb", "Ga", "Sb", "Sb", "Pt", "Sb", "Ga", "Ga", "Sb", "Ga", "Sb", "Ga", "Ga", "Ga", "Sb", "Sb", "Sb", "Ga", "Sb", "Sb", "Sb", "Sb", "Ga", "Ga", "Ga", "Ga", "Sb", "Sb", "Sb", "Sb", "Ga", "Ga", "Ga", "Ga", "Sb", "Sb", "Sb", "Sb", "Ga", "Ga", "Ga", "Ga", "Sb", "Sb", "Sb", "Sb", "Ga", "Ga", "Ga", "Ga", "Sb", "Sb", "Sb", "Sb", "Ga", "Ga", "Ga", "Ga", "Sb", "Sb", "Sb", "Sb", "Ga", "Ga", "Ga", "Ga", "Ga", "Sb", "Ga", "Sb", "Ga", "Sb", "Ga", "Sb", "Sb", "Ga", "Sb", "Ga", "Sb", "Ga", "Sb", "Ga", "Pt", "Sb", "Sb", "Pt", "Ga", "Pt", "La", "Sb", "Sb", "La", "Pt", "Pt", "Pt", "Pt", "Ga", "Pt", "Pt", "Pt", "Ga", "Ga", "La", "Pt", "La", "Pt", "Pt", "Pt", "Pt", "Pt", "Pt", "Pt", "Pt", "Pt", "La", "La", "Pt", "Pt", "Pt", "Pt", "Pt", "Pt", "Pt", "Pt", "Pt", "Pt", "La", "La", "Pt", "Pt", "Pt", "Pt", "Pt", "Pt", "Pt", "Pt", "Pt", "Pt", "La", "La", "Pt", "Pt"], "cartesian_positions_angstrom": [[-5.632, 6.155, -16.296], [-1.328, 3.002, -16.226], [-1.213, 9.104, -16.275], [-3.492, 4.587, -16.252], [3.22, 6.076, -16.183], [0.854, 1.501, -16.144], [1.334, 4.104, -16.008], [-3.114, 7.218, -15.854], [1.982, 8.997, -15.664], [6.556, 5.999, -15.312], [-1.349, 5.159, -14.656], [-5.598, 8.031, -14.354], [-0.818, 7.542, -14.381], [3.36, 4.417, -14.342], [1.232, 6.083, -14.252], [-3.134, 9.35, -14.19], [-3.262, 2.975, -14.083], [-7.292, 5.831, -14.039], [3.71, 7.187, -13.736], [-0.508, 9.926, -13.615], [0.174, 2.985, -13.437], [-3.505, 6.316, -12.999], [-5.506, 3.983, -12.871], [4.979, 5.429, -12.486], [1.665, 8.139, -12.366], [-0.361, 11.898, -12.146], [6.266, 7.645, -12.016], [3.102, 3.47, -12.002], [1.799, 5.648, -11.83], [-6.432, 7.086, -11.736], [-1.041, 8.113, -11.658], [2.065, 9.244, -10.058], [4.476, 4.645, -9.929], [-4.359, 4.663, -9.908], [0.862, 6.98, -9.922], [-0.122, 4.46, -9.841], [-2.391, 2.956, -9.736], [2.112, 3.082, -9.701], [0.059, 10.964, -9.658], [-2.024, 9.362, -9.528], [2.207, 7.664, -7.652], [-4.322, 6.063, -7.638], [4.319, 6.092, -7.632], [-0.033, 6.099, -7.625], [-6.422, 7.674, -7.566], [6.49, 7.632, -7.549], [-2.174, 7.636, -7.548], [0.054, 0.115, -7.496], [-4.336, 4.599, -5.42], [0.0, 10.731, -5.42], [0.0, 4.599, -5.42], [4.336, 4.599, -5.42], [-2.168, 9.198, -5.42], [2.168, 3.066, -5.42], [2.168, 9.198, -5.42], [-2.168, 3.066, -5.42], [-2.168, 7.665, -3.252], [2.168, 1.533, -3.252], [2.168, 7.665, -3.252], [-2.168, 1.533, -3.252], [0.0, 0.0, -3.252], [4.336, 6.132, -3.252], [-4.336, 6.132, -3.252], [0.0, 6.132, -3.252], [0.0, 10.731, -1.084], [4.336, 4.599, -1.084], [-4.336, 4.599, -1.084], [0.0, 4.599, -1.084], [2.168, 3.066, -1.084], [-2.168, 3.066, -1.084], [-2.168, 9.198, -1.084], [2.168, 9.198, -1.084], [2.168, 1.533, 1.084], [-2.168, 1.533, 1.084], [-2.168, 7.665, 1.084], [2.168, 7.665, 1.084], [4.336, 6.132, 1.084], [0.0, 6.132, 1.084], [-8.672, 6.132, 1.084], [-4.336, 6.132, 1.084], [4.336, 4.599, 3.252], [0.0, 4.599, 3.252], [0.0, 10.731, 3.252], [-4.336, 4.599, 3.252], [-2.168, 3.066, 3.252], [2.168, 9.198, 3.252], [2.168, 3.066, 3.252], [-2.168, 9.198, 3.252], [-2.168, 1.533, 5.42], [2.168, 7.665, 5.42], [2.168, 1.533, 5.42], [-2.168, 7.665, 5.42], [0.0, 6.132, 5.42], [-4.336, 6.132, 5.42], [4.336, 6.132, 5.42], [0.0, 0.0, 5.42], [-2.272, 3.28, 7.392], [4.33, 4.498, 7.489], [2.302, 9.285, 7.523], [0.031, 10.673, 7.559], [-2.156, 9.153, 7.594], [-0.032, 4.669, 7.618], [2.093, 3.024, 7.665], [-4.348, 4.832, 7.833], [2.16, 7.355, 9.403], [4.529, 6.013, 9.585], [-1.965, 1.831, 9.661], [0.186, 12.024, 9.81], [-2.426, 7.799, 9.884], [-0.358, 6.095, 9.924], [1.866, 1.892, 10.052], [-4.388, 5.406, 11.092], [6.695, 5.762, 11.076], [1.755, 10.26, 11.347], [-1.483, 4.095, 11.452], [-4.628, 7.82, 11.497], [-1.318, 9.519, 11.621], [0.799, 7.806, 11.683], [4.26, 8.208, 11.893], [4.418, 4.417, 11.877], [1.365, 5.342, 12.593], [0.613, 0.746, 12.926], [-3.322, 4.449, 13.268], [-2.976, 8.791, 13.549], [-0.364, 3.698, 13.756], [3.671, 6.116, 13.809], [-4.54, 6.709, 13.775], [6.368, 5.464, 13.836], [-0.214, 9.554, 13.845], [-6.117, 4.496, 13.832], [1.816, 8.163, 14.034], [-2.093, 1.753, 14.24], [-1.143, 6.668, 14.952], [4.194, 8.479, 15.1], [3.02, 3.554, 15.081], [-0.202, 11.635, 15.527], [-6.357, 6.583, 15.665], [0.139, 1.97, 15.812], [-4.236, 4.964, 15.841], [-2.077, 9.722, 15.904], [2.138, 6.702, 15.962], [-2.053, 3.44, 16.039], [-3.777, 7.575, 16.138], [0.456, 4.566, 16.257], [5.676, 6.52, 17.016], [1.538, 9.689, 17.012], [2.265, 2.309, 17.674], [-2.244, 5.505, 17.708], [0.468, 0.375, 17.941], [-3.936, 3.417, 17.988], [4.785, 3.44, 17.95], [0.434, 6.508, 18.056], [2.582, 4.934, 17.994], [-1.716, 8.041, 17.997], [-1.21, 10.581, 18.302], [3.058, 7.497, 18.359], [-0.464, 3.409, 19.029], [-4.797, 6.435, 19.088], [4.725, 5.394, 19.756], [0.36, 8.495, 19.821], [3.018, 3.356, 20.113], [-1.345, 6.392, 20.127], [7.332, 6.425, 20.059], [3.006, 9.469, 20.128], [5.163, 7.947, 20.094], [0.883, 11.041, 20.065], [1.246, 1.381, 20.355], [-3.071, 4.38, 20.43], [2.017, 6.314, 21.05], [-2.415, 9.336, 20.965], [-1.444, 2.277, 21.896], [-5.723, 5.316, 21.897]]}, "structure_relaxed_in_r2scan": {"lattice_angstrom": [[8.672, 6.132, 0.0], [-8.672, 6.132, 0.0], [-1.928, 3.288, 38.479]], "species": ["Pt", "Pt", "Pt", "Pt", "Pt", "Pt", "Pt", "Pt", "La", "La", "Pt", "Pt", "Ga", "Ga", "Pt", "Pt", "Pt", "Pt", "Ga", "Pt", "La", "La", "Sb", "Pt", "Pt", "Ga", "Sb", "Pt", "Ga", "Sb", "Sb", "Ga", "Sb", "Sb", "Pt", "Sb", "Ga", "Ga", "Sb", "Ga", "Sb", "Ga", "Ga", "Ga", "Sb", "Sb", "Sb", "Ga", "Sb", "Sb", "Sb", "Sb", "Ga", "Ga", "Ga", "Ga", "Sb", "Sb", "Sb", "Sb", "Ga", "Ga", "Ga", "Ga", "Sb", "Sb", "Sb", "Sb", "Ga", "Ga", "Ga", "Ga", "Sb", "Sb", "Sb", "Sb", "Ga", "Ga", "Ga", "Ga", "Sb", "Sb", "Sb", "Sb", "Ga", "Ga", "Ga", "Ga", "Sb", "Sb", "Sb", "Sb", "Ga", "Ga", "Ga", "Ga", "Ga", "Sb", "Ga", "Sb", "Ga", "Sb", "Ga", "Sb", "Sb", "Ga", "Sb", "Ga", "Sb", "Ga", "Sb", "Ga", "Pt", "Sb", "Sb", "Pt", "Ga", "Pt", "La", "Sb", "Sb", "La", "Pt", "Pt", "Pt", "Pt", "Ga", "Pt", "Pt", "Pt", "Ga", "Ga", "La", "Pt", "La", "Pt", "Pt", "Pt", "Pt", "Pt", "Pt", "Pt", "Pt", "Pt", "La", "La", "Pt", "Pt", "Pt", "Pt", "Pt", "Pt", "Pt", "Pt", "Pt", "Pt", "La", "La", "Pt", "Pt", "Pt", "Pt", "Pt", "Pt", "Pt", "Pt", "Pt", "Pt", "La", "La", "Pt", "Pt"], "cartesian_positions_angstrom": [[-5.621, 6.21, -16.269], [-1.331, 3.075, -16.258], [-1.21, 9.146, -16.28], [-3.537, 4.604, -16.179], [3.208, 6.099, -16.163], [0.812, 1.509, -16.122], [1.315, 4.102, -16.006], [-3.087, 7.245, -15.902], [1.969, 9.01, -15.65], [6.57, 6.005, -15.293], [-1.382, 5.171, -14.61], [-5.67, 8.072, -14.335], [-0.828, 7.556, -14.402], [3.352, 4.425, -14.329], [1.212, 6.092, -14.261], [-3.136, 9.351, -14.205], [-3.264, 2.942, -14.092], [-7.317, 5.812, -14.077], [3.69, 7.15, -13.704], [-0.475, 9.896, -13.576], [0.178, 3.002, -13.43], [-3.543, 6.357, -13.038], [-5.441, 3.929, -12.811], [4.986, 5.404, -12.506], [1.664, 8.137, -12.362], [-0.324, 11.903, -12.121], [6.278, 7.612, -12.007], [3.101, 3.473, -11.948], [1.672, 5.624, -11.839], [-6.447, 7.097, -11.711], [-1.067, 8.023, -11.652], [2.083, 9.226, -10.039], [4.499, 4.624, -9.934], [-4.361, 4.69, -9.902], [0.811, 6.973, -9.909], [-0.147, 4.416, -9.827], [-2.43, 2.944, -9.74], [2.095, 3.08, -9.662], [0.065, 10.948, -9.644], [-1.999, 9.335, -9.556], [2.22, 7.666, -7.653], [-4.303, 6.076, -7.618], [4.31, 6.072, -7.635], [-0.014, 6.104, -7.608], [-6.416, 7.661, -7.552], [6.482, 7.63, -7.553], [-2.167, 7.64, -7.543], [0.049, 0.116, -7.491], [-4.336, 4.599, -5.42], [0.0, 10.731, -5.42], [0.0, 4.599, -5.42], [4.336, 4.599, -5.42], [-2.168, 9.198, -5.42], [2.168, 3.066, -5.42], [2.168, 9.198, -5.42], [-2.168, 3.066, -5.42], [-2.168, 7.665, -3.252], [2.168, 1.533, -3.252], [2.168, 7.665, -3.252], [-2.168, 1.533, -3.252], [0.0, 0.0, -3.252], [4.336, 6.132, -3.252], [-4.336, 6.132, -3.252], [0.0, 6.132, -3.252], [0.0, 10.731, -1.084], [4.336, 4.599, -1.084], [-4.336, 4.599, -1.084], [0.0, 4.599, -1.084], [2.168, 3.066, -1.084], [-2.168, 3.066, -1.084], [-2.168, 9.198, -1.084], [2.168, 9.198, -1.084], [2.168, 1.533, 1.084], [-2.168, 1.533, 1.084], [-2.168, 7.665, 1.084], [2.168, 7.665, 1.084], [4.336, 6.132, 1.084], [0.0, 6.132, 1.084], [-8.672, 6.132, 1.084], [-4.336, 6.132, 1.084], [4.336, 4.599, 3.252], [0.0, 4.599, 3.252], [0.0, 10.731, 3.252], [-4.336, 4.599, 3.252], [-2.168, 3.066, 3.252], [2.168, 9.198, 3.252], [2.168, 3.066, 3.252], [-2.168, 9.198, 3.252], [-2.168, 1.533, 5.42], [2.168, 7.665, 5.42], [2.168, 1.533, 5.42], [-2.168, 7.665, 5.42], [0.0, 6.132, 5.42], [-4.336, 6.132, 5.42], [4.336, 6.132, 5.42], [0.0, 0.0, 5.42], [-2.25, 3.298, 7.364], [4.33, 4.47, 7.469], [2.3, 9.277, 7.537], [0.042, 10.682, 7.562], [-2.131, 9.145, 7.61], [-0.006, 4.657, 7.599], [2.1, 2.988, 7.661], [-4.343, 4.834, 7.834], [2.156, 7.382, 9.428], [4.498, 5.973, 9.575], [-2.049, 1.83, 9.614], [0.16, 12.09, 9.798], [-2.402, 7.79, 9.904], [-0.349, 6.063, 9.898], [1.817, 1.974, 10.102], [-4.441, 5.462, 10.948], [6.642, 5.738, 11.009], [1.71, 10.259, 11.349], [-1.372, 4.002, 11.445], [-4.672, 7.824, 11.548], [-1.37, 9.519, 11.669], [0.745, 7.818, 11.704], [4.268, 8.194, 11.892], [4.405, 4.418, 11.904], [1.384, 5.395, 12.672], [0.614, 0.735, 12.964], [-3.362, 4.516, 13.021], [-2.97, 8.743, 13.569], [-0.286, 3.657, 13.775], [3.764, 6.111, 13.847], [-4.56, 6.706, 13.804], [6.413, 5.482, 13.838], [-0.186, 9.611, 13.852], [-6.103, 4.492, 13.827], [1.81, 8.174, 14.056], [-2.093, 1.783, 14.225], [-1.139, 6.674, 14.964], [4.202, 8.501, 15.113], [3.072, 3.512, 15.13], [-0.196, 11.656, 15.56], [-6.322, 6.502, 15.755], [0.214, 1.964, 15.83], [-4.098, 4.964, 15.692], [-2.028, 9.71, 15.91], [2.16, 6.671, 15.937], [-2.011, 3.378, 16.088], [-3.766, 7.556, 16.209], [0.475, 4.561, 16.259], [5.701, 6.506, 17.046], [1.516, 9.662, 17.055], [2.269, 2.299, 17.695], [-2.25, 5.515, 17.657], [0.45, 0.383, 17.977], [-3.996, 3.474, 17.961], [4.792, 3.461, 17.942], [0.433, 6.52, 18.036], [2.57, 4.927, 18.01], [-1.724, 8.035, 18.018], [-1.192, 10.563, 18.319], [3.073, 7.487, 18.347], [-0.49, 3.396, 19.001], [-4.82, 6.412, 19.098], [4.664, 5.413, 19.75], [0.336, 8.476, 19.829], [3.034, 3.31, 20.126], [-1.366, 6.339, 20.114], [7.31, 6.372, 20.091], [2.977, 9.418, 20.156], [5.176, 7.951, 20.062], [0.877, 11.028, 20.086], [1.202, 1.376, 20.411], [-3.148, 4.377, 20.459], [1.97, 6.312, 21.047], [-2.422, 9.351, 20.963], [-1.471, 2.272, 21.854], [-5.763, 5.308, 21.883]]}}, {"contact_face": "(10-11)", "contact_strains_percent": [6.5, -4.7], "area_angstrom2": 106.4, "formula": "Ga51La12Pt58Sb48", "electron_barrier_eV": 0.48, "hole_barrier_eV": 0.06, "interface_energy_J_per_m2": 0.11, "depth_of_the_deepest_atom_whose_bonding_differs_from_the_bulks_angstrom": 4.1, "k_mesh": [4, 4, 1], "largest_force_eV_per_angstrom": 0.088, "relaxation_settled": true, "thickest_mixed_layer_angstrom": 3.1, "contact_atoms": 70, "contact_atoms_over_3.6_angstrom_from_the_semiconductors": 33, "structure_from_the_learned_potential": {"lattice_angstrom": [[8.672, 6.132, 0.0], [-8.672, 6.132, 0.0], [4.085, -0.464, 38.375]], "species": ["Pt", "Pt", "Pt", "Pt", "Pt", "Pt", "Pt", "Pt", "Pt", "La", "La", "La", "Pt", "Pt", "Pt", "Pt", "Pt", "Pt", "Ga", "Ga", "Ga", "Ga", "Pt", "Ga", "Sb", "Sb", "Ga", "Sb", "Pt", "Pt", "Pt", "Ga", "Ga", "Sb", "Sb", "Sb", "Sb", "Sb", "Sb", "Ga", "Sb", "Sb", "Ga", "Ga", "Ga", "Sb", "Sb", "Sb", "Sb", "Ga", "Ga", "Ga", "Ga", "Sb", "Sb", "Sb", "Sb", "Ga", "Ga", "Ga", "Ga", "Sb", "Sb", "Sb", "Sb", "Ga", "Ga", "Ga", "Ga", "Sb", "Sb", "Sb", "Sb", "Ga", "Ga", "Ga", "Ga", "Sb", "Sb", "Sb", "Sb", "Ga", "Ga", "Ga", "Ga", "Sb", "Sb", "Sb", "Sb", "Ga", "Ga", "Ga", "Ga", "Sb", "Sb", "Sb", "Sb", "Ga", "Ga", "Ga", "Ga", "Ga", "Ga", "Ga", "Ga", "Sb", "Sb", "Sb", "Sb", "Ga", "Sb", "Sb", "Sb", "Pt", "Ga", "Ga", "Ga", "Ga", "Sb", "Sb", "Ga", "Pt", "Pt", "Pt", "Pt", "Pt", "Pt", "Pt", "Pt", "La", "La", "Ga", "La", "Pt", "Pt", "Pt", "Pt", "Pt", "Pt", "Pt", "Pt", "Pt", "La", "La", "La", "Pt", "Pt", "Pt", "Pt", "Pt", "Pt", "Pt", "Pt", "Pt", "Pt", "Pt", "Pt", "Pt", "Pt", "Pt", "La", "La", "La", "Pt", "Pt", "Pt", "Pt", "Pt", "Pt"], "cartesian_positions_angstrom": [[1.276, 6.883, -16.077], [7.026, 6.858, -16.061], [-4.684, 7.022, -15.959], [-4.436, 4.505, -15.522], [-1.574, 10.444, -15.464], [1.216, 4.384, -15.299], [-1.61, 7.874, -14.947], [1.484, 1.744, -14.941], [4.363, 8.126, -14.797], [1.282, 9.201, -14.386], [-1.422, 2.933, -14.206], [4.253, 3.168, -14.1], [2.922, 6.075, -13.942], [-0.133, 12.076, -13.887], [5.708, 5.953, -13.818], [-3.264, 6.148, -13.719], [0.148, 6.387, -13.524], [-6.095, 5.75, -13.493], [-4.398, 3.933, -13.064], [1.484, 4.452, -12.766], [-1.555, 10.297, -12.791], [1.128, 1.418, -12.423], [-1.8, 7.906, -12.032], [-1.62, 5.331, -11.857], [4.382, 6.972, -11.828], [-4.326, 7.101, -11.444], [1.704, 10.58, -11.477], [0.835, 7.795, -11.311], [-0.177, 3.316, -11.274], [-2.95, 3.21, -11.221], [2.643, 2.952, -11.127], [-1.465, 1.457, -10.254], [-2.117, 9.215, -9.941], [-0.355, 11.299, -9.874], [4.288, 4.69, -9.866], [-4.713, 4.652, -9.871], [1.204, 4.01, -9.145], [2.258, 7.963, -7.798], [-2.092, 7.672, -7.683], [-4.315, 6.151, -7.632], [6.445, 7.698, -7.609], [2.096, 1.638, -7.612], [4.231, 6.2, -7.56], [8.612, 6.216, -7.464], [0.26, 6.288, -7.473], [-4.336, 4.599, -5.42], [0.0, 10.731, -5.42], [0.0, 4.599, -5.42], [4.336, 4.599, -5.42], [-2.168, 9.198, -5.42], [2.168, 3.066, -5.42], [2.168, 9.198, -5.42], [-2.168, 3.066, -5.42], [-2.168, 7.665, -3.252], [2.168, 1.533, -3.252], [2.168, 7.665, -3.252], [-2.168, 1.533, -3.252], [0.0, 0.0, -3.252], [4.336, 6.132, -3.252], [-4.336, 6.132, -3.252], [0.0, 6.132, -3.252], [0.0, 10.731, -1.084], [4.336, 4.599, -1.084], [-4.336, 4.599, -1.084], [0.0, 4.599, -1.084], [2.168, 3.066, -1.084], [-2.168, 3.066, -1.084], [-2.168, 9.198, -1.084], [2.168, 9.198, -1.084], [2.168, 1.533, 1.084], [-2.168, 1.533, 1.084], [-2.168, 7.665, 1.084], [2.168, 7.665, 1.084], [4.336, 6.132, 1.084], [0.0, 6.132, 1.084], [-8.672, 6.132, 1.084], [-4.336, 6.132, 1.084], [4.336, 4.599, 3.252], [0.0, 4.599, 3.252], [0.0, 10.731, 3.252], [-4.336, 4.599, 3.252], [-2.168, 3.066, 3.252], [2.168, 9.198, 3.252], [2.168, 3.066, 3.252], [-2.168, 9.198, 3.252], [-2.168, 1.533, 5.42], [2.168, 7.665, 5.42], [2.168, 1.533, 5.42], [-2.168, 7.665, 5.42], [0.0, 6.132, 5.42], [-4.336, 6.132, 5.42], [4.336, 6.132, 5.42], [0.0, 0.0, 5.42], [-0.028, 10.709, 7.534], [-0.029, 4.57, 7.556], [4.365, 4.596, 7.567], [-4.324, 4.592, 7.579], [2.161, 9.222, 7.578], [2.172, 3.104, 7.606], [-2.184, 3.017, 7.64], [-2.171, 9.129, 7.668], [-8.616, 6.111, 9.675], [0.054, 6.09, 9.697], [-4.394, 6.165, 9.696], [4.338, 6.153, 9.718], [2.162, 7.69, 9.756], [2.15, 1.606, 9.822], [-2.132, 1.524, 9.871], [-2.145, 7.63, 9.952], [0.414, 10.537, 11.391], [4.156, 4.163, 11.541], [-5.185, 4.847, 11.88], [0.195, 4.649, 11.969], [1.918, 8.733, 12.131], [-1.976, 2.91, 12.227], [-2.256, 9.126, 12.347], [-6.184, 7.806, 12.596], [0.063, 7.3, 12.95], [3.226, 6.589, 13.148], [-0.433, 0.54, 13.224], [-3.375, 6.487, 13.555], [2.329, 4.081, 13.488], [-0.423, 10.206, 13.657], [-3.557, 4.053, 13.723], [-1.705, 7.954, 14.583], [-2.104, 1.978, 14.626], [-4.72, 8.24, 14.7], [1.181, 1.896, 14.783], [1.286, 8.392, 14.946], [5.415, 4.826, 15.08], [-6.338, 5.1, 15.114], [3.94, 8.281, 15.146], [-0.519, 4.79, 15.201], [2.576, 6.201, 15.757], [8.115, 6.302, 15.979], [-3.357, 6.337, 16.074], [2.424, 3.679, 16.386], [-0.474, 9.792, 16.422], [-3.336, 3.696, 16.469], [-0.322, 7.23, 16.916], [5.452, 7.243, 16.976], [-6.04, 7.291, 17.035], [2.49, 8.244, 18.183], [-0.326, 2.112, 18.201], [-3.179, 8.311, 18.211], [-4.751, 5.23, 18.145], [1.106, 5.298, 18.072], [6.741, 5.167, 18.057], [1.013, 11.451, 18.018], [-1.8, 5.266, 18.048], [3.923, 5.285, 18.023], [-0.337, 9.473, 19.171], [-3.232, 3.295, 19.178], [2.56, 3.298, 19.14], [-0.427, 6.902, 19.668], [5.438, 6.865, 19.65], [-6.21, 6.866, 19.685], [2.392, 10.41, 20.18], [-0.398, 4.321, 20.161], [5.252, 4.337, 20.238], [2.382, 5.427, 21.266], [-0.466, 11.619, 21.249], [-3.351, 5.468, 21.162], [3.868, 8.396, 21.198], [1.097, 2.385, 21.293], [-1.852, 8.609, 21.297], [1.006, 8.438, 21.325], [-1.765, 2.311, 21.283], [-4.716, 8.436, 21.331]]}, "structure_relaxed_in_r2scan": {"lattice_angstrom": [[8.672, 6.132, 0.0], [-8.672, 6.132, 0.0], [4.091, -0.416, 38.388]], "species": ["Pt", "Pt", "Pt", "Pt", "Pt", "Pt", "Pt", "Pt", "Pt", "La", "La", "La", "Pt", "Pt", "Pt", "Pt", "Pt", "Pt", "Ga", "Ga", "Ga", "Ga", "Pt", "Ga", "Sb", "Sb", "Ga", "Sb", "Pt", "Pt", "Pt", "Ga", "Ga", "Sb", "Sb", "Sb", "Sb", "Sb", "Sb", "Ga", "Sb", "Sb", "Ga", "Ga", "Ga", "Sb", "Sb", "Sb", "Sb", "Ga", "Ga", "Ga", "Ga", "Sb", "Sb", "Sb", "Sb", "Ga", "Ga", "Ga", "Ga", "Sb", "Sb", "Sb", "Sb", "Ga", "Ga", "Ga", "Ga", "Sb", "Sb", "Sb", "Sb", "Ga", "Ga", "Ga", "Ga", "Sb", "Sb", "Sb", "Sb", "Ga", "Ga", "Ga", "Ga", "Sb", "Sb", "Sb", "Sb", "Ga", "Ga", "Ga", "Ga", "Sb", "Sb", "Sb", "Sb", "Ga", "Ga", "Ga", "Ga", "Ga", "Ga", "Ga", "Ga", "Sb", "Sb", "Sb", "Sb", "Ga", "Sb", "Sb", "Sb", "Pt", "Ga", "Ga", "Ga", "Ga", "Sb", "Sb", "Ga", "Pt", "Pt", "Pt", "Pt", "Pt", "Pt", "Pt", "Pt", "La", "La", "Ga", "La", "Pt", "Pt", "Pt", "Pt", "Pt", "Pt", "Pt", "Pt", "Pt", "La", "La", "La", "Pt", "Pt", "Pt", "Pt", "Pt", "Pt", "Pt", "Pt", "Pt", "Pt", "Pt", "Pt", "Pt", "Pt", "Pt", "La", "La", "La", "Pt", "Pt", "Pt", "Pt", "Pt", "Pt"], "cartesian_positions_angstrom": [[1.294, 6.864, -16.081], [7.024, 6.811, -16.09], [-4.689, 6.985, -16.012], [-4.354, 4.5, -15.523], [-1.62, 10.404, -15.444], [1.173, 4.354, -15.339], [-1.618, 7.809, -14.973], [1.486, 1.722, -14.982], [4.297, 8.131, -14.774], [1.245, 9.194, -14.407], [-1.462, 2.917, -14.274], [4.239, 3.114, -14.151], [2.922, 6.007, -13.992], [-0.165, 12.069, -13.924], [5.668, 5.971, -13.839], [-3.342, 6.183, -13.685], [0.22, 6.438, -13.494], [-6.157, 5.72, -13.501], [-4.45, 3.925, -13.075], [1.442, 4.397, -12.823], [-1.595, 10.299, -12.824], [1.089, 1.447, -12.475], [-1.754, 7.928, -12.041], [-1.56, 5.353, -11.924], [4.258, 7.012, -11.823], [-4.246, 7.185, -11.399], [1.69, 10.61, -11.446], [0.863, 7.864, -11.263], [-0.182, 3.299, -11.298], [-2.925, 3.29, -11.262], [2.616, 2.926, -11.136], [-1.496, 1.503, -10.225], [-2.096, 9.228, -9.936], [-0.373, 11.327, -9.881], [4.304, 4.652, -9.877], [-4.713, 4.681, -9.892], [1.213, 3.971, -9.12], [2.289, 7.963, -7.797], [-2.06, 7.679, -7.69], [-4.282, 6.157, -7.637], [6.438, 7.647, -7.583], [2.106, 1.631, -7.603], [4.223, 6.15, -7.577], [8.633, 6.204, -7.462], [0.275, 6.308, -7.439], [-4.336, 4.599, -5.42], [0.0, 10.731, -5.42], [0.0, 4.599, -5.42], [4.336, 4.599, -5.42], [-2.168, 9.198, -5.42], [2.168, 3.066, -5.42], [2.168, 9.198, -5.42], [-2.168, 3.066, -5.42], [-2.168, 7.665, -3.252], [2.168, 1.533, -3.252], [2.168, 7.665, -3.252], [-2.168, 1.533, -3.252], [0.0, 0.0, -3.252], [4.336, 6.132, -3.252], [-4.336, 6.132, -3.252], [0.0, 6.132, -3.252], [0.0, 10.731, -1.084], [4.336, 4.599, -1.084], [-4.336, 4.599, -1.084], [0.0, 4.599, -1.084], [2.168, 3.066, -1.084], [-2.168, 3.066, -1.084], [-2.168, 9.198, -1.084], [2.168, 9.198, -1.084], [2.168, 1.533, 1.084], [-2.168, 1.533, 1.084], [-2.168, 7.665, 1.084], [2.168, 7.665, 1.084], [4.336, 6.132, 1.084], [0.0, 6.132, 1.084], [-8.672, 6.132, 1.084], [-4.336, 6.132, 1.084], [4.336, 4.599, 3.252], [0.0, 4.599, 3.252], [0.0, 10.731, 3.252], [-4.336, 4.599, 3.252], [-2.168, 3.066, 3.252], [2.168, 9.198, 3.252], [2.168, 3.066, 3.252], [-2.168, 9.198, 3.252], [-2.168, 1.533, 5.42], [2.168, 7.665, 5.42], [2.168, 1.533, 5.42], [-2.168, 7.665, 5.42], [0.0, 6.132, 5.42], [-4.336, 6.132, 5.42], [4.336, 6.132, 5.42], [0.0, 0.0, 5.42], [-0.026, 10.712, 7.526], [-0.026, 4.566, 7.548], [4.368, 4.598, 7.568], [-4.313, 4.58, 7.56], [2.166, 9.226, 7.574], [2.176, 3.104, 7.598], [-2.174, 3.01, 7.636], [-2.168, 9.14, 7.647], [-8.618, 6.093, 9.681], [0.069, 6.094, 9.685], [-4.375, 6.168, 9.66], [4.357, 6.158, 9.718], [2.177, 7.691, 9.744], [2.157, 1.589, 9.811], [-2.115, 1.538, 9.878], [-2.133, 7.644, 9.912], [0.43, 10.524, 11.386], [4.179, 4.148, 11.538], [-5.168, 4.835, 11.847], [0.206, 4.68, 11.976], [1.92, 8.712, 12.138], [-1.951, 2.92, 12.229], [-2.242, 9.09, 12.314], [-6.204, 7.809, 12.576], [0.053, 7.302, 12.953], [3.232, 6.573, 13.165], [-0.454, 0.471, 13.264], [-3.425, 6.477, 13.574], [2.338, 4.072, 13.535], [-0.405, 10.14, 13.656], [-3.556, 4.038, 13.708], [-1.727, 7.925, 14.572], [-2.147, 1.939, 14.617], [-4.722, 8.256, 14.716], [1.18, 1.863, 14.776], [1.294, 8.367, 14.982], [5.462, 4.852, 15.12], [-6.335, 5.117, 15.106], [3.903, 8.28, 15.198], [-0.513, 4.782, 15.218], [2.572, 6.16, 15.77], [8.125, 6.304, 16.024], [-3.363, 6.333, 16.09], [2.42, 3.647, 16.404], [-0.508, 9.782, 16.415], [-3.315, 3.699, 16.444], [-0.343, 7.225, 16.912], [5.439, 7.265, 17.017], [-6.053, 7.284, 17.062], [2.472, 8.242, 18.197], [-0.317, 2.13, 18.225], [-3.185, 8.33, 18.223], [-4.757, 5.204, 18.127], [1.079, 5.29, 18.048], [6.74, 5.188, 18.088], [1.028, 11.419, 18.01], [-1.792, 5.239, 18.042], [3.916, 5.266, 18.025], [-0.359, 9.471, 19.155], [-3.241, 3.271, 19.15], [2.548, 3.284, 19.136], [-0.422, 6.912, 19.649], [5.398, 6.867, 19.674], [-6.212, 6.855, 19.682], [2.405, 10.418, 20.182], [-0.408, 4.347, 20.18], [5.244, 4.341, 20.244], [2.395, 5.444, 21.217], [-0.471, 11.614, 21.269], [-3.364, 5.448, 21.142], [3.876, 8.443, 21.228], [1.056, 2.362, 21.276], [-1.844, 8.627, 21.283], [0.997, 8.464, 21.322], [-1.786, 2.357, 21.313], [-4.739, 8.438, 21.331]]}}], "notes_on_the_results": {"notes": ["in all of its cells the two crystals have mixed, so the interface isn't abrupt: the barrier there is that of the mixed layer found, and not of the contact's own crystal and face, and the interface energy includes the heat of that reaction, as far as this thin cell and short search let it go", "the search could add or remove atoms at the chemical potentials given, as if from a reservoir, and the interface energy includes what that gained; had the two crystals been their only source, with pure elements left over, the same cells would give 0.33 J/m², or less if those elements reacted in turn", "the calculated gap is 0.2 to 0.4 eV narrower than the measured one"]}, "run_times": ["structure search with the learned potential PET-MAD, 2 runs (169 to 172 atoms): 975 to 1,446 s each on 16 vCPUs (AMD EPYC).", "r²SCAN relaxation in our DFT code, 2 runs (169 to 172 atoms): 174 to 227 s each on 60 vCPUs (Intel Xeon).", "r²SCAN single point in our DFT code (172 atoms): 1,891 s on 60 vCPUs (Intel Xeon).", "r²SCAN single point in our DFT code (169 atoms): 282 s on 60 vCPUs (Intel Xeon)."]}